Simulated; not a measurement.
{"formula": "ScHfCo2", "space_group": "P4/mmm", "property": "relaxed structure and formation energy", "method": {"name": "r²SCAN", "program": "dft", "known_error": "On magnetic metals in our tests, it missed measured formation enthalpies by 0.08 eV per atom and volumes by 2% on average. Its competing phases and elements may have used any of our builds. Put on one zero, their energies agreed within 0.13 meV per atom in nine of ten, but about one magnetic run in fifty ended in another state."}, "notes": ["A learned potential took the relaxation's first steps, and DFT finished it. No distortion of lower symmetry was looked for, except any that an order of spins or orbitals brings, so the crystal may be unstable against one.", "The values with spin–orbit coupling rest on a further run, with no atom moved and the spins started along c. All the others leave it out.", "The hull is built from a list of measured and predicted phases of these elements, in the same method. Most of those were relaxed by a learned potential and then loosely by DFT, which in a few left the potential's cell as it was.", "In our tests the cohesive energies of 22 transition metals missed by 0.4 eV per atom on average, and a compound carries its elements' errors in proportion.", "The states at the Fermi level are averaged over about 0.1 eV.", "The formation energy is relative to hcp Sc (ferromagnetic in r²SCAN, unlike the real metal; the moments lower that metal by about 40 meV per Sc atom), hcp Hf and ferromagnetic fcc Co (lower in r²SCAN than its usual form).", "r²SCAN puts the magnetic metals Cr, Fe and Co too low in energy beside many of their compounds, so one that has been made can seem unstable, most of all where that element is among its competing phases. In our tests, the formation energies of CoSb, Co₂P, Zr₂Co, HfCo₂, FeGe, FeSi and Cr₃Si lay about 0.1 to 0.2 eV per atom above measured ones, but those of Pt's alloys with Cr or Fe (CrPt₃, FePt, FePt₃ and Fe₃Pt) lay about as far below.", "r²SCAN can give a metal moments that are too large, or that the real one lacks, and can choose the wrong order."], "structure": {"cell": {"a": 4.46, "c": 3.143}, "sites": [["Sc", "1a", 0, 0, 0], ["Hf", "1c", 0.5, 0.5, 0], ["Co", "2e", 0, 0.5, 0.5]], "relaxed_in": "r²SCAN", "before_relaxation": {"source": "a calculated one from the Open Quantum Materials Database", "space_group": "P4/mmm", "cell": {"a": 4.433, "c": 3.133}, "sites": [["Sc", "1a", 0, 0, 0], ["Hf", "1c", 0.5, 0.5, 0], ["Co", "2e", 0, 0.5, 0.5]]}}, "values": {"formation_energy_eV_per_atom": -0.383, "energy_above_hull_meV_per_atom": 0, "cohesive_energy_eV_per_atom": 5.34, "band_gap_eV": 0.0, "states_at_fermi_level_per_eV_per_atom": 0.37, "unenhanced_sommerfeld_coefficient_mJ_per_K2_per_mol_of_atoms": 0.86, "density_g_per_cm3": 9.07, "volume_Å3_per_atom": 15.63, "magnetic_order": "ferromagnetic", "kind_of_order_is_decided_in_this_method": true, "net_moment_μB_per_formula_unit": 1.15, "formation_energy_with_spin_orbit_eV_per_atom": -0.389, "band_gap_with_spin_orbit_eV": 0.0, "states_at_fermi_level_with_spin_orbit_per_eV_per_atom": 0.36, "dimensions_of_bonding": 3, "is_polar": false, "nearest_neighbours_Å": {"Hf–Co": 2.73, "Sc–Co": 2.73}, "neighbours": {"Sc": "8 Co at 2.73 Å, 2 Sc at 3.14 Å and 4 Hf at 3.15 Å", "Hf": "8 Co at 2.73 Å, 2 Hf at 3.14 Å and 4 Sc at 3.15 Å", "Co": "4 Sc at 2.73 Å, 4 Hf at 2.73 Å and 6 Co (2 at 3.14 and 4 at 3.15 Å)"}, "lowest_mixture_of_other_formulas": [{"formula": "ScHf2Co3", "space_group": "P4/mmm", "share_of_atoms": 0.5, "formation_energy_eV_per_atom": -0.399, "structure_is_from": "Alexandria"}, {"formula": "Sc2HfCo3", "space_group": "P4/mmm", "share_of_atoms": 0.5, "formation_energy_eV_per_atom": -0.359, "structure_is_from": "OQMD"}], "energy_above_that_mixture_meV_per_atom": -4}, "notes_on_the_results": {"notes": ["Another structure of this formula, one from the Materials Project in space group Fm-3m, lies 3 meV per atom above the crystal, which counts as a tie, and has nearly the same volume."]}, "run_times": {"relaxation_and_ground_state": ["The learned potential PET-OMat, first guess at the structure, which DFT may not use (4 atoms): 8 s on 4 vCPUs (AMD EPYC).", "r²SCAN single point, 13 runs: from 7 s (4 atoms, 686 k-points, light settings) to 75 s (8 atoms, 720 k-points, spin-polarised) on 4 vCPUs (Intel Xeon), summing to 4.5 min.", "r²SCAN single point, 4 runs (16 atoms, spin-polarised, light settings): from 7 s (196 k-points) to 16 s (224 k-points) on 16 vCPUs (AMD EPYC), summing to 45 s.", "r²SCAN relaxation (4 atoms, 588 k-points, spin-polarised, 5 steps): 18 s on 4 vCPUs (Intel Xeon).", "r²SCAN relaxation, 4 runs (spin-polarised): from 7 s (8 atoms, 294 k-points, 5 steps) to 20 s (16 atoms, 192 k-points, 5 steps) on 16 vCPUs (AMD EPYC), summing to 56 s.", "r²SCAN single point with band energies (4 atoms, 3,328 k-points, bands at 328 k-points, spin-polarised): 10 s on 16 vCPUs (AMD EPYC).", "r²SCAN single point with density of states (4 atoms, 2,662 k-points, spin-polarised): 9 s on 16 vCPUs (AMD EPYC).", "r²SCAN+SOC single point with density of states (4 atoms, 2,662 k-points): 24 s on 16 vCPUs (AMD EPYC).", "Together these used 58 vCPU-minutes."]}}